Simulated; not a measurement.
{"formula": "KTl4Cl5", "space_group": "Immm", "property": "relaxed structure and formation energy", "method": {"name": "r²SCAN+rVV10", "program": "our DFT code"}, "notes": ["A learned potential took the relaxation's first steps, and DFT finished it. No distortion of lower symmetry was looked for, except any that an order of spins or orbitals brings, so the crystal may be unstable against one.", "The values with spin–orbit coupling rest on a further run, with no atom moved. All the others leave it out. In our tests on six compounds, our DFT code and VASP differed by 0.01 eV per atom on average in the coupling's effect on the formation energy.", "The hull is built from a list of measured and predicted phases of these elements, in the same method. Most of those were relaxed by a learned potential and then loosely by DFT, which in a few left the potential's cell as it was.", "Without spin–orbit coupling, which lowers free atoms of Tl, Pb, Bi and Po, the cohesive energy is too high.", "A label such as Tl1 counts that element's sites, in the structure's order.", "The formation energy is relative to bcc K, hcp Tl and Cl₂ molecules.", "Our list of phases has no other structure of this formula, so none was compared.", "Without spin–orbit coupling, the gap in r²SCAN+rVV10 of a halide of Tl or Pb is typically about 10% too narrow.", "With spin–orbit coupling a gap in r²SCAN+rVV10 is usually too narrow, so it needn't be nearer the real one than the gap without."], "values": {"formation_energy_eV_per_atom": -1.399, "energy_above_hull_meV_per_atom": 31, "cohesive_energy_eV_per_atom": 3.09, "band_gap_eV": 2.86, "gap_is_direct": false, "least_direct_gap_eV": 2.9, "density_g_per_cm3": 5.4, "volume_Å3_per_atom": 31.81, "magnetic_order": "none", "formation_energy_with_spin_orbit_eV_per_atom": -1.328, "band_gap_with_spin_orbit_eV": 2.62, "least_direct_gap_with_spin_orbit_eV": 2.67, "dimensions_of_bonding": 3, "is_polar": false, "nearest_neighbours_Å": {"K–Cl": 3.09, "Tl–Cl": 3.17}, "neighbours": {"K": "6 Cl (4 at 3.09 and 2 at 3.17 Å) [KCl₆ octahedron]", "Tl1": "6 Cl (4 at 3.17 and 2 at 3.21 Å) [TlCl₆ octahedron]", "Tl2": "6 Cl (2 at 3.17, 2 at 3.18 and 2 at 3.20 Å) [TlCl₆ octahedron]", "Cl1": "2 K at 3.17 Å and 4 Tl at 3.18 Å", "Cl2": "2 K at 3.09 Å and 4 Tl (2 at 3.17 and 2 at 3.21 Å)", "Cl3": "6 Tl (4 at 3.17 and 2 at 3.20 Å)"}, "lowest_mixture_of_other_formulas": [{"formula": "TlCl", "space_group": "Pm-3m", "share_of_atoms": 0.8, "formation_energy_eV_per_atom": -1.214, "structure_is_from": "the Materials Project"}, {"formula": "KCl", "space_group": "Fm-3m", "share_of_atoms": 0.2, "formation_energy_eV_per_atom": -2.288, "structure_is_from": "the Materials Project"}], "energy_above_that_mixture_meV_per_atom": 31}, "structure": {"cell": {"a": 4.456, "b": 6.331, "c": 22.552}, "sites": [["K", "2a", 0, 0, 0], ["Tl", "4i", 0, 0, 0.1979], ["Tl", "4i", 0, 0, 0.3996], ["Cl", "2d", 0.5, 0, 0.5], ["Cl", "4j", 0.5, 0, 0.0951], ["Cl", "4j", 0.5, 0, 0.2977]], "relaxed_in": "r²SCAN+rVV10", "before_relaxation": {"source": "a calculated one from the Alexandria database", "space_group": "Immm", "cell": {"a": 4.579, "b": 6.474, "c": 22.96}, "sites": [["K", "2a", 0, 0, 0], ["Tl", "4i", 0, 0, 0.1989], ["Tl", "4i", 0, 0, 0.4006], ["Cl", "2d", 0.5, 0, 0.5], ["Cl", "4j", 0.5, 0, 0.0963], ["Cl", "4j", 0.5, 0, 0.2991]]}}, "notes_on_the_results": {"notes": ["Through its 6 Cl, Tl1 shares edges with 11 Tl, and corners with 4 Tl (Tl–Cl–Tl 176 to 179°). Through its 6 Cl, Tl2 shares edges with 8 Tl, and corners with 6 Tl (Tl–Cl–Tl 176 to 180°). That count leaves out K.", "The relaxed crystal is itself among the listed phases, one from Alexandria.", "No moments survive from a start with parallel spins.", "The band gap is indirect, from a point near k = (0, 0.5, 0) to the zone-boundary point k = (0.5, 0.5, 0). The least direct gap lies at the zone-boundary point k = (0.5, 0.5, 0). Here k is in the reciprocal axes of the conventional cell."], "on_the_method": {"known_error": "On compounds with a large volume per atom in our tests, it missed measured formation enthalpies by 0.06 eV per atom and volumes by 1.7% on average. Its competing phases and elements may have used any of our builds. Put on one zero, their energies agreed within 0.13 meV per atom in nine of ten, but about one magnetic run in fifty ended in another state."}}, "run_times": {"relaxation_and_ground_state": ["The learned potential PET-MAD, first guess at the structure, which DFT may not use (10 atoms): 16 s on 4 vCPUs (AMD EPYC).", "Our DFT code, r²SCAN+rVV10 single point, 2 runs (10 atoms, 25 k-points): 6 s (spin-polarised) and 6 s on 4 vCPUs (AMD EPYC).", "Our DFT code, r²SCAN+rVV10 relaxation (10 atoms, 25 k-points, 7 steps): 12 s on 4 vCPUs (AMD EPYC).", "Our DFT code, r²SCAN+rVV10 relaxation (10 atoms, 120 k-points, 2 steps): 7 s on 16 vCPUs (AMD EPYC).", "Our DFT code, r²SCAN+rVV10 single point with band energies (10 atoms, 25 k-points, bands at 52 k-points): 6 s on 16 vCPUs (AMD EPYC).", "Our DFT code, r²SCAN+rVV10 single point with band energies, 2 runs (10 atoms, 25 k-points): 8 s (bands at 27 k-points) and 8 s (bands at 30 k-points) on 4 vCPUs (AMD EPYC).", "Our DFT code, r²SCAN+rVV10+SOC single point with band energies, 2 runs (10 atoms, 25 k-points): 5 s (bands at 11 k-points) and 11 s (with a search for the band edges over many further k-points) on 16 vCPUs (AMD EPYC).", "Together these used 11 vCPU-minutes."]}}